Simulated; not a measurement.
{"fragment": "AlClI3", "formula": "AlClI3", "face": "Ni₂Al₃(10-11)", "about": "Part of a network of reactions for the thermal atomic layer deposition of Ni2Al3 on itself. The slab was cut from the crystal at rev-vdW-DF2's lattice (a = 4.023, c = 4.895 Å), and is 8.5 Å thick, with its lowest 56% of atoms held and Al outermost. In rev-vdW-DF2 it had the lowest surface energy of 27 endings of 9 low-index faces that aren't polar, each in its smallest cell, at chemical potentials midway between those of the film's equilibria with its two neighbouring solids. In rev-vdW-DF2's tests of this slab with Cl, CO and an adatom, a finer k-mesh than the energies' moved an energy of adsorption by up to 0.01 eV (0.9%), a wider cell (where the site was the same) by 0.01 eV (0.9%), and more held layers by 0.04 eV (2.9%), where the percentages are of those energies' mean size.", "method": "Plane-wave PAW DFT. rev-vdW-DF2 made the structures and vibrations, from starts that learned potentials proposed, and r²SCAN+rVV10, optB88-vdW and RPBE are single points on those structures. optB88-vdW is close kin to rev-vdW-DF2, so their agreement shows little, and RPBE has no dispersion, so it binds large fragments too weakly. A star marks what is adsorbed. Each fragment is alone in its cell on a clean face, where a film that grows is crowded and rough. Energies are electronic, with no zero-point energy unless they say so. The slab is Al60Ni30, with its lowest 50 atoms held, in a cell of 1.21 nm² by 27.5 Å, with a dipole correction. Its k-mesh is 2×2 shifted for structures and 3×3 for energies, which are extrapolated from a Gaussian smearing of 0.2 eV. Each energy had a search for lower electronic states. rev-vdW-DF2's also tested for a magnet, and the other methods have spin only where it found one. Free molecules and solids were relaxed in rev-vdW-DF2 too, in cells and meshes of their own, and each method has one cutoff for them and the slab. Atoms count as bonded within 1.22 times the sum of their covalent radii plus 0.1 Å, and hollows of different stacking aren't told apart. Wavenumbers are with the slab held still, so by the reduced mass the stretch of a bond to one of its atoms is too low, by up to about half where that atom is much the lighter.", "search": "The learned potential PET-MAD relaxed 112 starts, which were made by docking it at random sites. It then tried 96 changes to the lowest. Another learned potential relaxed 144 more starts. DFT relaxed 5 of the proposed structures.", "known_errors": ["Against 9 binding energies of H, O and small molecules on Ru, Rh and Ir, derived from measurements, the mean absolute error was 0.33 eV (29% of the mean size) in rev-vdW-DF2, 0.49 (43%) in r²SCAN+rVV10, 0.33 (29%) in optB88-vdW and 0.29 (25%) in RPBE. In rev-vdW-DF2, all of them were too strong. RPBE's error is mostly that of NH₃ and two alkanes, which it binds too weakly or not at all. In rev-vdW-DF2, 7 differences between them of over 0.2 eV (0.61 on average) were 25% off, and 100% had the right sign. So rev-vdW-DF2 missed our pass mark (0.2 eV and 25%, with differences under 50% off and 85% right in sign). Trends between faces are barely tested. No measured case had a halogen, a precursor or a large ligand, or was on Mo or a compound.", "In all 26 whole reactions that were checked against tabulated enthalpies (of metal halides, carbonyls and RuO₄), all four methods put the way from the gaseous precursor to the film too far uphill, by a mean 1.6 to 1.9 eV a molecule (47% to 57% of the mean size). Their spread doesn't show this error, and how it's shared among the steps is unknown.", "A random 75 early fragments were searched again, about three times as hard and from another seed. In rev-vdW-DF2 that found a state over 0.1 eV lower (3% of a mean formation energy) in 6 of them, by at most 0.8 eV. The larger ones among them had had about 50 to 65 starts on PET-MAD, where later ones have 112."], "first_starts_that_became_something_else_on_PET-MAD": {"AlClI2* + I*": 50, "AlClI* + 2 I*": 10, "AlI3* + Cl*": 2, "AlI2* + Cl* + I*": 1}, "formation_energy_eV": {"reaction": "Al(solid) + HCl(g) + 3 HI(g) → AlClI3* + 2 H2(g)", "rev-vdW-DF2": -7.18, "r²SCAN+rVV10": -7.4, "optB88-vdW": -7.57, "RPBE": -5.59, "range": "1.98 eV, 29% of their mean size (0.39 eV without RPBE)", "signs": "agree"}, "in_rev-vdW-DF2": {"bonded": "Al to 1 Al; Cl to 1 Al; I to 1 Al (×3)", "bonds_to_the_slab_Å": {"Al1–Al(s)": [2.49], "Cl2–Al(s)": [2.45], "I3–Al(s)": [2.97], "I4–Al(s)": [2.67], "I5–Al(s)": [2.76]}, "own_bonds_Å": {"Al1–Cl2": 2.36, "Al1–I3": 2.73, "Al1–I4": 3.19, "Al1–I5": 2.89}, "bader_charge_e": -2.03, "bader_charges_e": {"Al1": 0.92, "Cl2": -0.88, "I3": -0.69, "I4": -0.69, "I5": -0.69}, "work_function_eV": {"clean": 3.87, "with_it": 4.47}, "largest_move_of_a_slab_atom_Å": 0.33, "structure_Å": "Al1 0.00 0.00 2.38; Cl2 2.32 0.40 2.57; I3 -0.74 2.55 3.04; I4 -3.08 -0.72 2.82; I5 0.49 -2.81 2.90; Al(s) -0.32 -0.19 -0.08; Al(s) 2.35 0.33 0.12; Al(s) -1.11 2.41 0.10; Al(s) -3.16 -1.10 0.18; Al(s) 0.24 -3.13 0.17"}, "doubts": ["Some of these results are doubtful; see the notes after them."], "notes_on_the_results": {"doubts": ["In DFT 4 of its 5 starts didn't stay whole, and the lowest of those became AlClI2* + I*, so this minimum may be a high and short-lived one, whose energy is no guide to how strongly the face binds it."]}, "run_times": ["a search for a fragment's poses with the learned potential PET-MAD (95 atoms): 773 s on 16 vCPUs (Intel Xeon).", "relaxations with a learned potential, and not DFT (95 atoms): 19 s on one shared H100.", "rev-vdW-DF2 relaxation of a slab, 6 runs (90 to 95 atoms): 31 to 469 s each on 16 vCPUs (AMD EPYC, Intel Xeon).", "rev-vdW-DF2 single point on a slab, with a search for lower electronic states, 3 runs (90 to 95 atoms): 22 to 587 s each on 16 vCPUs (AMD EPYC, Intel Xeon).", "r²SCAN+rVV10 single point on a slab, with a search for lower electronic states, 2 runs (90 to 95 atoms): 209 to 365 s each on 16 vCPUs (Intel Xeon).", "optB88-vdW single point on a slab, with a search for lower electronic states, 2 runs (90 to 95 atoms): 123 to 144 s each on 16 vCPUs (Intel Xeon).", "RPBE single point on a slab, with a search for lower electronic states, 2 runs (90 to 95 atoms): 59 to 205 s each on 16 vCPUs (AMD EPYC, Intel Xeon).", "rev-vdW-DF2 force constants of an adsorbate by finite differences in the DFT code (95 atoms): 550 s on 16 vCPUs (AMD EPYC)."]}